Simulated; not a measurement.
{"formula": "Y2Si3O3N4", "space_group": "P-42_1m", "property": "vacancy", "of": {"defect": "O vacancy", "site": ["O", "2c", 0, 0.5, 0.8165], "charge": 0}, "method": {"name": "r²SCAN supercell, relaxed in a fixed cell", "program": "dft", "known_error": "In 25 pure metals the vacancy's energy was 0.3 eV from the measured one on average and up to 1.1 eV off, and O's in twelve oxides 0.8 eV and up to 1.9; no alloy or metallic compound was checked, and of magnetic compounds only two oxides, whose O vacancies were 0.3 and 0.9 eV too high."}, "notes": ["It is in a supercell of 96 atoms that repeats every 10.7 Å.", "In the compound the chemical potential of O is at most its element's, and wherever it is lower, the vacancy costs less by as much.", "Only the neutral defect was calculated, though in a crystal with a gap a charged one may cost less.", "An element's sites are numbered in the order in which the structure lists them.", "The remaining notes are on the crystal's structure and ground state.", "The gap in r²SCAN is typically 20 to 30% too narrow, by our tests."], "values": {"formation_energy_with_its_atom_put_in_its_element_eV": 5.6, "the_same_with_no_atom_moved_eV": 6.37, "element_as": "O₂ molecules", "change_of_net_moment_muB": 0.0}, "structure": {"cell": {"a": 7.591, "c": 4.903}, "sites": [["Y", "4e", 0.1702, 0.6702, 0.4965], ["Si", "2a", 0, 0, 0], ["Si", "4e", 0.3551, 0.8551, 0.0549], ["O", "2c", 0, 0.5, 0.8165], ["O", "4e", 0.3688, 0.8688, 0.7218], ["N", "8f", 0.0766, 0.1677, 0.7928]], "relaxed_in": "r²SCAN", "starting_structure": "a calculated one from the Materials Project"}, "ground_state": {"method": "r²SCAN", "program": "dft", "energy_above_hull_meV_per_atom": 26, "magnetic_order": "none"}, "notes_on_the_results": {"notes": ["Of the sites that DFT relaxed, the cheapest is O1.", "Relaxing moves the nearest atoms: 2 Si by 0.24 Å inwards. The only distance that shortens by 0.4 Å or more, to under 3.6 Å, is Si–Si, from 3.11 to 2.60 Å.", "The crystal's gap in r²SCAN is 3.28 eV, and the vacancy leaves no level deep in it, and no free electrons or holes. Its filled levels lie in the valence band or near it, so any electrons that it frees lie that low, which doesn't rule out a deep donor.", "A learned potential (PET-OMat) gave DFT its first guesses, and found no other low minimum by pushing the atoms around this vacancy. Also relaxed: O2, 0.59 eV higher (its largest move is Si's 0.15 Å and its highest filled level lies about 0.4 eV above the valence band)."]}, "run_times": {"this_property": ["The learned potential PET-OMat, relaxations of a supercell with a vacancy (95 atoms, 2 defect positions): 2.2 min on 16 vCPUs (AMD EPYC).", "r²SCAN relaxation in a fixed cell, 3 runs (9 k-points, 5 steps): from 23 s (95 atoms) to 38 s (96 atoms) on 16 vCPUs (AMD EPYC), summing to 86 s.", "r²SCAN single point, 7 runs (95 atoms): from 16 s (9 k-points) to 40 s (9 k-points, spin-polarised) on 16 vCPUs (AMD EPYC), summing to 3.2 min.", "r²SCAN single point, 2 runs (24 atoms): 10 s (36 k-points) and 14 s (64 k-points) on 4 vCPUs (AMD EPYC).", "Together these used 1.8 vCPU-hours.", "Its runs, timed or not, include those on the perfect crystal, but not any shared ones behind its element's energy."]}}